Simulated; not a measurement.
{"formula": "VOCl", "space_group": "Pmmn", "property": "relaxed structure and ground state", "method": {"name": "r²SCANh", "program": "dft", "in_general": "The crystal is relaxed with density functional theory in a plane-wave PAW code, using r²SCANh, a hybrid of r²SCAN with a tenth of exact exchange, with spin. DFT starts from a learned potential's guess (PET-MAD or PET-OMat) where that lies near the starting structure, and from the starting structure too where the guess goes far. A few collinear magnetic orders are tried wherever a moment survives, and the relaxation keeps the starting symmetry unless such an order lowers it. All this is at 0 K, for perfectly ordered crystals, without zero-point energy, spin–orbit coupling, a Hubbard U or long-range dispersion forces. Here r²SCAN relaxes each crystal first and searches its magnetic orders. r²SCANh then relaxes it again on a coarser k-mesh, and its energy is corrected to the usual mesh by the change that r²SCAN shows between the two. That leaves an error of about 2 meV per atom in an insulator, and up to 20 in a metal. Where both functionals give a crystal no moments and a gap of over 0.15 eV, and r²SCAN shows that the coarser mesh displaces its structure, that is corrected in the same way."}, "values": {"volume_Å3_per_atom": 16.99, "density_g_per_cm3": 3.34, "band_gap_eV": 2.3, "least_direct_gap_eV": 2.36, "magnetic_order": "antiferromagnetic", "net_spin_moment_μB_per_formula_unit": 0.0, "largest_atomic_spin_moment_μB": 1.51}, "structure": {"origin_choice": 2, "cell": {"a": 3.307, "b": 3.749, "c": 8.222}, "sites": [["V", "2a", 0.25, 0.25, 0.1117], ["O", "2b", 0.25, 0.75, 0.0437], ["Cl", "2b", 0.25, 0.75, 0.6818]], "relaxed_in": "r²SCANh", "starting_structure": "a measured one from the Crystallography Open Database", "before_relaxation": {"space_group": "Pmmn", "origin_choice": 2, "cell": {"a": 3.3, "b": 3.78, "c": 7.91}, "sites": [["V", "2a", 0.25, 0.25, 0.1148], ["O", "2b", 0.25, 0.75, 0.0458], ["Cl", "2b", 0.25, 0.75, 0.6721]]}}, "measured": ["Measured at an unlisted temperature: a = 3.300 Å, b = 3.780 Å and c = 7.910 Å (Haase and Brauer, Acta Crystallographica B 31, 2521, 1975; COD 2106692). The relaxed volume is 3.3% larger. In the measured cell, the relaxed fractional coordinates put every atom within 0.08 Å of its measured place."], "notes_on_the_results": {"notes": ["Relaxed VOCl: space group Pmmn, 6 atoms in the primitive cell, 16.99 Å³ per atom, 3.34 g/cm³", "Neighbours: V has 4 O (2 at 1.96 and 2 at 2.09 Å) and 2 Cl at 2.37 Å [VO₄Cl₂ octahedron, angles 80 to 105°]. O has 4 V (2 at 1.96 and 2 at 2.09 Å). Cl has 2 V at 2.37 Å (88° apart). The shortest V–V distance is 3.10 Å.", "The strongest bonds, judged by their lengths, form layers, and the shortest contact between those is Cl–Cl at 3.90 Å.", "DFT ends in this structure both from the starting structure and from a learned potential's guess.", "Formation energy: −2.403 eV per atom, from bcc V (space group Im-3m), O₂ molecules and Cl₂ molecules.", "Magnetism: antiferromagnetic, with no net moment. Spins are opposed in half of the V–V pairs at 3.10 Å and in all at 3.31 Å. The spins form alternating (110) layers, 2.5 Å apart. The pairs that O bridges at over 140° are V–O–V at 3.75 Å (147°), all opposed. The moments within atomic spheres, whose radii are about 0.4 of each atom's shortest bond and so grow with it, are V ±1.51 μB. r²SCAN searched the magnetic orders from nine collinear starts, and its best with opposed spins was then relaxed in r²SCANh, as were parallel spins. In r²SCANh it lies 15.2 meV per V below them. In r²SCAN itself, the best order with opposed spins lies 17.2 meV per V below parallel spins.", "This order strains the crystal by up to 0.3%, which is averaged out in the structure above.", "r²SCAN had relaxed the crystal to 16.99 Å³ per atom.", "Band gap (r²SCANh): 2.30 eV, indirect. The least direct gap is 2.36 eV. That is in the zone of the magnetic cell, which is twice as large as the crystal's primitive cell and folds its bands. On this structure r²SCAN's gap is 0.89 eV, and its least direct gap is 0.95 eV."]}, "run_times": {"this_calculation": ["r²SCAN single point, 18 runs: from 4 s (6 atoms, 120 k-points, light settings) to 23 s (6 atoms, 80 k-points, spin-polarised) on 4 vCPUs, summing to 2.9 min.", "r²SCAN single point, 2 runs (spin-polarised): 6 s (24 atoms, 32 k-points, light settings) and 9 s (12 atoms, 192 k-points) on 16 vCPUs.", "r²SCAN relaxation, 4 runs (spin-polarised): from 4 s (6 atoms, 384 k-points, 2 steps) to 15 s (12 atoms, 96 k-points, 8 steps) on 16 vCPUs, summing to 40 s.", "r²SCAN relaxation, 2 runs (6 atoms, spin-polarised): 7 s (192 k-points, 2 steps) and 8 s (100 k-points, 5 steps) on 4 vCPUs (AMD EPYC).", "r²SCANh single point, 3 runs (spin-polarised): from 12 s (6 atoms, 96 k-points) to 24 s (12 atoms, 48 k-points) on 16 vCPUs, summing to 49 s.", "PBEsol+U single point, 4 runs (spin-polarised): from 7 s to 11 s (both of those: 12 atoms, 12 k-points) on 4 vCPUs (Intel Xeon), summing to 35 s.", "PBEsol+U search for the lowest filling of the orbitals, 2 runs (spin-polarised, light settings): 16 s (6 atoms, 24 k-points) and 36 s (12 atoms, 12 k-points) on 4 vCPUs (Intel Xeon).", "r²SCANh single point, 2 runs (spin-polarised): 76 s (6 atoms, 96 k-points) and 1.9 min (12 atoms, 48 k-points) on 16 vCPUs.", "r²SCANh relaxation, 2 runs (spin-polarised, 5 steps): 29 s (6 atoms, 96 k-points) and 53 s (12 atoms, 48 k-points) on 16 vCPUs (AMD EPYC).", "r²SCAN single point with band energies, 3 runs (12 atoms, 192 k-points, spin-polarised): from 7 s (bands at 46 k-points) to 13 s (bands at 208 k-points) on 16 vCPUs (AMD EPYC), summing to 29 s.", "r²SCANh single point with band energies (12 atoms, 40 k-points, bands at 4 k-points, spin-polarised): 19 s on 16 vCPUs (AMD EPYC).", "Together these used 2.2 vCPU-hours."]}}